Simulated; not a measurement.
{"fragment": "CH2", "formula": "CH2", "covered_by": "CH3*, 8 in the cell, or 7.9 a nm²", "face": "RhAl(110)", "about": "Part of a network of reactions for the thermal atomic layer deposition of RhAl on itself. The slab was cut from the crystal at rev-vdW-DF2's lattice (a = 2.990 Å), and is 6.4 Å thick, with its lowest 50% of atoms held and Al and Rh outermost. In rev-vdW-DF2 it had the lowest surface energy of 8 endings of 5 low-index faces that aren't polar, each in its smallest cell, at chemical potentials midway between those of the film's equilibria with its two neighbouring solids. In rev-vdW-DF2's tests of this slab with Cl, CO and an adatom, a finer k-mesh than the energies' moved an energy of adsorption by up to 0.04 eV (2.3%), a wider cell (where the site was the same) by 0.009 eV (0.5%), and more held layers by 0.06 eV (3.7%), where the percentages are of those energies' mean size.", "method": "Plane-wave PAW DFT in our DFT code. rev-vdW-DF2 made the structures and vibrations, from starts that learned potentials proposed, and r²SCAN+rVV10, optB88-vdW and RPBE are single points on those structures. optB88-vdW is close kin to rev-vdW-DF2, so their agreement shows little. RPBE has no dispersion, so it binds large fragments too weakly, to the slab and to each other. A star marks what is adsorbed. Energies are electronic, with no zero-point energy unless they say so. PET-MAD ran with D3 dispersion. The slab is Al32Rh32, with its lowest 32 atoms held, in a cell of 1.01 nm² by 22.5 Å, with a dipole correction. Its k-mesh is 2×2 shifted for structures and 3×3 for energies, which are extrapolated from a Gaussian smearing of 0.2 eV. Each energy had a search for lower electronic states. rev-vdW-DF2's also tested for a magnet, and the other methods have spin only where it found one. In a bond or a structure the slab's atoms are marked (s) and the layer's (l), and z is from the slab's highest atom under the layer alone. Atoms count as bonded within 1.22 times the sum of their covalent radii plus 0.1 Å, and hollows of different stacking aren't told apart. Wavenumbers are with the slab held still, so by the reduced mass the stretch of a bond to one of its atoms is too low, by up to about half where that atom is much the lighter. The layer is held still too, so the stretch of a heavy atom's bond to one of its light atoms can be several times too low. The layer's copies are spectators, and whatever the equation names is added to them. Every structure has that same count, which stay whole on the slab but are arranged anew, and its energy is taken against the layer alone, as its own search arranged it, which needn't be the lowest way. What is added can squeeze the spectators into the rest of a small cell, which can cost more than on a wide face at this coverage. Only a metal atom that is added, bare or in a complex, may bond to spectators, and not if one of its ligands is their like. Any other bond to one counts as another species, and so as another step. Whether such a layer would form, or last at a process's temperature, isn't tested here.", "the_layer_alone_in_rev-vdW-DF2": {"copies_by_their_bonds": {"C to 1 Rh": 8}}, "known_errors": ["Against 9 binding energies of H, O and small molecules on Ru, Rh and Ir, derived from measurements, the mean absolute error was 0.33 eV (29% of the mean size) in rev-vdW-DF2, 0.49 (43%) in r²SCAN+rVV10, 0.33 (29%) in optB88-vdW and 0.29 (25%) in RPBE. In rev-vdW-DF2, all of them were too strong. RPBE's error is mostly that of NH₃ and two alkanes, which it binds too weakly or not at all. In rev-vdW-DF2, 7 differences between them of over 0.2 eV (0.61 on average) were 25% off, and 100% had the right sign. So rev-vdW-DF2 missed our pass mark (0.2 eV and 25%, with differences under 50% off and 85% right in sign). Trends between faces are barely tested. No measured case had a halogen, a precursor or a large ligand, or was on Mo or a compound.", "That check is of clean faces. Among spectators only two values were checked, water's binding among O on Ru and CO's barrier to burning among O on Rh (with 0.44 of a layer, against the measured 0.5), and the mean absolute error was 0.18 eV (20% of the mean size) in rev-vdW-DF2, 0.33 (37%) in r²SCAN+rVV10, 0.18 (21%) in optB88-vdW and 0.27 (30%) in RPBE. These are too few for a pass.", "A lower arrangement may exist. A fragment that is no step's reactant has seldom had such a start.", "Of 161 random states and tops on covered faces, a search twice as long from another seed found one lower by over 0.1 eV for 29 (18%), by 1.12 eV at most, and only a higher one for 25. It found one for 1 of the 2 that had none.", "In 14 random cases with no spin in the narrower cells, VASP's r²SCAN+rVV10 gave the saddles' heights over their two ends within 0.008 eV of this program's on average (1.0% of their mean size), and 0.04 eV at worst."], "search": "The learned potential PET-MAD relaxed 72 starts, and then 32 changes to the lowest. Some were set aside, as a spectator broke up (22 starts); a spectator rose out of contact with the slab (1 start). Another learned potential relaxed the lowest again. DFT relaxed 4 of the proposed structures.", "reaction": "CH4(g) → CH2* + H2(g)", "its_energy_eV": {"covered": {"rev-vdW-DF2": 1.96, "r²SCAN+rVV10": 1.72, "optB88-vdW": 2.06, "RPBE": 2.78, "range": "1.06 eV, 50% of their mean size (0.34 eV without RPBE)", "signs": "agree"}, "clean": {"rev-vdW-DF2": 1.28, "r²SCAN+rVV10": 1.34, "optB88-vdW": 1.34, "RPBE": 1.72}}, "rise_from_the_clean_face_eV": {"rev-vdW-DF2": 0.68, "r²SCAN+rVV10": 0.38, "optB88-vdW": 0.72, "RPBE": 1.07, "range": "0.69 eV, 97% of their mean size (0.34 eV without RPBE)", "signs": "agree"}, "in_rev-vdW-DF2": {"bonded": "C to 2 Al and 2 Rh", "bonded_on_the_clean_face": "C to 1 Al and 2 Rh", "bonds_to_the_slab_Å": {"C1–Al(s)": [2.08, 2.08], "C1–Rh(s)": [2.4, 2.4]}, "own_bonds_Å": {"C1–H2": 1.11, "C1–H3": 1.11}, "bader_charge_e": -0.93, "bader_charges_e": {"C1": -1.04, "H2": 0.06, "H3": 0.06}, "work_function_eV": {"the_layer_alone": 4.65, "with_it": 4.38}, "wavenumbers_cm-1": "203 384 411 451 468 796 1347 2900 2903", "to_the_nearest_spectators_Å": ["H3–H(l) 1.80", "H2–H(l) 1.80", "H3–H(l) 1.89"], "structure_Å": "C1 0.00 0.00 1.25; H2 -0.62 -0.56 1.98; H3 0.62 0.56 1.98; Al(s) 0.93 1.28 -0.09; Al(s) -0.93 -1.28 -0.09; Rh(s) -1.62 1.27 0.02; Rh(s) 1.62 -1.27 0.02; H(l) 0.84 2.32 2.30; H(l) -0.83 -2.32 2.30; H(l) 2.43 0.33 2.46"}, "run_times": ["a search for a fragment's layers with the learned potential PET-MAD (120 atoms): 3,419 s on 16 vCPUs (AMD EPYC).", "anneals by molecular dynamics, and relaxations with a learned potential, and not DFT (96 atoms): 130 s on one shared H100.", "relaxations with a learned potential, and not DFT, 2 runs (96 to 99 atoms): 2 to 3 s each on one shared H100.", "rev-vdW-DF2 relaxation of a slab in our DFT code, 8 runs (96 to 99 atoms): 57 to 107 s each on 16 vCPUs (AMD EPYC, Intel Xeon).", "rev-vdW-DF2 single point on a slab in our DFT code, with a search for lower electronic states, 3 runs (96 to 99 atoms): 25 to 207 s each on 16 vCPUs (AMD EPYC).", "a search for a fragment's poses with the learned potential PET-MAD (67 atoms): 91 s on 16 vCPUs (AMD EPYC).", "a search for a fragment's poses among spectators with the learned potential PET-MAD (99 atoms): 415 s on 16 vCPUs (Intel Xeon).", "r²SCAN+rVV10 single point on a slab in our DFT code, with a search for lower electronic states, 2 runs (96 to 99 atoms): 139 to 219 s each on 16 vCPUs (AMD EPYC, Intel Xeon).", "optB88-vdW single point on a slab in our DFT code, with a search for lower electronic states, 2 runs (96 to 99 atoms): 52 to 58 s each on 16 vCPUs (AMD EPYC, Intel Xeon).", "RPBE single point on a slab in our DFT code, with a search for lower electronic states, 2 runs (96 to 99 atoms): 35 to 38 s each on 16 vCPUs (AMD EPYC, Intel Xeon).", "rev-vdW-DF2 force constants of an adsorbate by finite differences in our DFT code (99 atoms): 166 s on 16 vCPUs (AMD EPYC)."]}